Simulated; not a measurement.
{"formula": "BaCuCrSe3", "space_group": "Cmcm", "property": "magnetic ground state among collinear orders", "method": {"name": "r²SCAN", "program": "dft", "known_error": "On metals of V to Ni other than oxides and halides in our tests, it told rightly whether a magnet has a net moment or is an antiferromagnet in 82 of 96, made strong magnets' net moments 14% too large on average, and gave moments to 13 of 22 that have no magnetic order. Its competing phases and elements may have used any of our builds. Put on one zero, their energies agreed within 0.13 meV per atom in nine of ten, but about one magnetic run in fifty ended in another state."}, "notes": ["The moments are spins alone, and a site's is that within a sphere whose radius is about 0.4 of its atom's shortest bond.", "A label such as Se1 counts that element's sites, in the structure's order.", "The polarisation is averaged over about 0.1 eV.", "Moments that are too large can reverse the polarisation's sign, as they do in iron.", "In our tests r²SCAN made most magnetic metals' net moments too large, a few by over half. A weak moment can be several times too large, and even a large one may not be real."], "caution": "Some of these results are doubtful; see the notes after them.", "structure": {"cell": {"a": 4.003, "b": 13.635, "c": 10.025}, "sites": [["Ba", "4c", 0, 0.2474, 0.25], ["Cu", "4c", 0, 0.5339, 0.25], ["Cr", "4a", 0, 0, 0], ["Se", "4c", 0, 0.9362, 0.25], ["Se", "8f", 0, 0.377, 0.5433]], "relaxed_in": "r²SCAN", "starting_structure": "a calculated one from the Open Quantum Materials Database"}, "values": {"magnetic_order": "ferromagnetic", "kind_of_order_is_decided_in_this_method": false, "net_moment_μB_per_formula_unit": 3.0, "magnetisation_T": 0.26, "site_moments_μB": {"Cu": -0.03, "Cr": 3.11, "Se1": -0.06, "Se2": -0.07}, "spin_polarisation_at_fermi_level_percent": 80, "list_of_orders": [{"order": "parallel spins", "energy_meV_per_magnetic_atom": 0}, {"order": "spins opposed in none of the Cr–Cr pairs at 4.00 Å, none at 5.01 Å and all at 7.11 Å", "energy_meV_per_magnetic_atom": 2.0}, {"order": "spins opposed in none of the Cr–Cr pairs at 4.00 Å, half at 5.01 Å and all at 7.11 Å", "energy_meV_per_magnetic_atom": 13.1}, {"order": "spins opposed in none of the Cr–Cr pairs at 4.00 Å, half at 5.01 Å and none at 7.11 Å", "energy_meV_per_magnetic_atom": 13.8}, {"order": "spins opposed in none of the Cr–Cr pairs at 4.00 Å, all at 5.01 Å and all at 7.11 Å", "energy_meV_per_magnetic_atom": 21}]}, "ground_state": {"method": "r²SCAN", "program": "dft", "energy_above_hull_meV_per_atom": 37}, "notes_on_the_results": {"notes": ["By their coarse meshes of k-points, the list's energies can be several meV off.", "The magnetic order is undecided, since the lowest states are too close to rank with confidence. One of them has opposed spins and no net moment, and the values are for another. The pairs that Se bridges at over 140° are Cr–Se–Cr at 5.01 Å (142°).", "This is the lowest state found from nine collinear starts. The list's distances and energies, per Cr, are from rougher runs with fewer k-points, on the structure relaxed from parallel spins. With the full k-points, and relaxed only where that promised a gain, the best other state lies 1.8 meV per Cr higher. The list leaves out further states, from +23 up.", "The minority spin has a gap of 1.09 eV, with the Fermi level within 0.05 eV of its lower edge.", "The ground state's bands, in r²SCAN, touch or overlap only slightly, and that functional can close a real gap."]}}